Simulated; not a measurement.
{"formula": "Sr4MnN4", "space_group": "Pnma", "property": "relaxed structure and formation energy", "method": {"name": "r²SCAN", "program": "dft", "known_error": "On compounds other than oxides and halides in our tests, it missed measured formation enthalpies by 0.06 eV per atom and volumes by 1.6% on average. Its competing phases and elements may have used any of our builds. Put on one zero, their energies agreed within 0.13 meV per atom in nine of ten, but about one magnetic run in fifty ended in another state."}, "notes": ["A learned potential took the relaxation's first steps, and DFT finished it. No distortion of lower symmetry was looked for, except any that an order of spins or orbitals brings, so the crystal may be unstable against one.", "The hull is built from a list of measured and predicted phases of these elements, in the same method. Most of those were relaxed by a learned potential and then loosely by DFT, which in a few left the potential's cell as it was.", "In our tests the cohesive energies of 22 transition metals missed by 0.4 eV per atom on average, and a compound carries its elements' errors in proportion.", "A label such as Sr1 counts that element's sites, in the structure's order.", "The formation energy is relative to fcc Sr (ferromagnetic in r²SCAN, unlike the real metal; the moments lower that metal by about 8 meV per Sr atom), antiferromagnetic δ-Mn (lower in r²SCAN than its usual form) and N₂ molecules.", "The relaxed crystal is itself among the listed phases, one from the Materials Project.", "Its gap is called direct or indirect in the zone of the magnetic cell, which is twice as large as the crystal's primitive cell and folds its bands.", "r²SCAN can choose the wrong magnetic order, or give one to a crystal that really has none."], "caution": "Some of these results are doubtful; see the notes after them.", "values": {"formation_energy_eV_per_atom": -0.812, "energy_above_hull_meV_per_atom": 46, "cohesive_energy_eV_per_atom": 4.1, "band_gap_eV": 0.73, "gap_is_direct": true, "least_direct_gap_eV": 0.73, "density_g_per_cm3": 4.38, "volume_Å3_per_atom": 19.44, "magnetic_order": "antiferromagnetic", "kind_of_order_is_decided_in_this_method": true, "net_moment_μB_per_formula_unit": 0.0, "dimensions_of_bonding": 3, "is_polar": false, "nearest_neighbours_Å": {"Mn–N": 1.67, "Sr–N": 2.42}, "neighbours": {"Sr1": "5 N at 2.56 to 2.69 Å [distorted SrN₅ square pyramid]", "Sr2": "5 N (4 at 2.47 to 2.78 and 1 at 3.47 Å) and 2 Mn at 3.37 Å [4 more N at 4.13 to 4.24 Å]", "Sr3": "4 N (1 at 2.42, 1 at 2.65 and 2 at 2.73 Å) [SrN₄, with angles of 94, 100, 125 and 148°]", "Sr4": "6 N at 2.63 to 3.20 Å and 2 Mn at 3.20 and 3.30 Å", "Mn": "3 N (1 at 1.67, 1 at 1.68 and 1 at 1.78 Å) [MnN₃ trigonal plane]", "N1": "5 Sr at 2.42 to 2.64 Å", "N2": "1 Mn at 1.68 Å and 5 Sr at 2.73 to 3.20 Å", "N3": "1 Mn at 1.78 Å and 5 Sr at 2.61 to 2.69 Å", "N4": "1 Mn at 1.67 Å and 5 Sr (4 at 2.62 to 2.69 and 1 at 3.47 Å)"}, "shortest_distances_of_other_pairs_Å": {"Sr–Mn": 3.12, "Sr–Sr": 3.44}, "lowest_mixture_of_other_formulas": [{"formula": "Sr5MnN5", "space_group": "C2/m", "share_of_atoms": 0.611, "formation_energy_eV_per_atom": -0.842, "structure_is_by_analogy": true}, {"formula": "Sr3MnN3", "space_group": "P6_3/m", "share_of_atoms": 0.389, "formation_energy_eV_per_atom": -0.883, "structure_is_from": "the Materials Project"}], "energy_above_that_mixture_meV_per_atom": 46}, "structure": {"cell": {"a": 11.647, "b": 5.239, "c": 11.47}, "sites": [["Sr", "4c", 0.0558, 0.25, 0.1118], ["Sr", "4c", 0.2292, 0.25, 0.4763], ["Sr", "4c", 0.3614, 0.25, 0.1627], ["Sr", "4c", 0.4082, 0.25, 0.8196], ["Mn", "4c", 0.1349, 0.25, 0.8524], ["N", "4c", 0.0687, 0.25, 0.335], ["N", "4c", 0.1812, 0.25, 0.7133], ["N", "4c", 0.2328, 0.25, 0.9722], ["N", "4c", 0.4968, 0.25, 0.609]], "relaxed_in": "r²SCAN", "before_relaxation": {"source": "a calculated one from the Materials Project", "space_group": "Pnma", "cell": {"a": 11.762, "b": 5.26, "c": 11.572}, "sites": [["Sr", "4c", 0.0554, 0.25, 0.1102], ["Sr", "4c", 0.2276, 0.25, 0.4758], ["Sr", "4c", 0.3638, 0.25, 0.1629], ["Sr", "4c", 0.4065, 0.25, 0.8164], ["Mn", "4c", 0.1347, 0.25, 0.8516], ["N", "4c", 0.0696, 0.25, 0.3338], ["N", "4c", 0.1783, 0.25, 0.7106], ["N", "4c", 0.2326, 0.25, 0.9692], ["N", "4c", 0.4962, 0.25, 0.6094]]}}, "notes_on_the_results": {"notes": ["Through its 4 to 6 N, each Sr shares edges with 4 to 7 Sr and 0 to 2 Mn, and corners with 6 to 10 Sr (Sr–N–Sr 79 to 177°) and 0 to 4 Mn. Through its 3 N, Mn shares edges with 3 Sr, and corners with 9 Sr.", "Learned potentials relaxed some other structures of this formula and put them higher, and DFT didn't calculate them, so one may still be lower. The nearest is in space group P-1, and is estimated to lie about 45 meV per atom higher.", "Without a U, the gap in r²SCAN of a compound with moments on an open d shell can be several times too narrow."]}, "run_times": {"relaxation_and_ground_state": ["The learned potential PET-OMat, first guess at the structure, which DFT may not use (36 atoms): 12 s on 4 vCPUs (AMD EPYC).", "r²SCAN single point, 2 runs (36 atoms): 19 s (24 k-points, light settings) and 48 s (12 k-points, spin-polarised) on 4 vCPUs (AMD EPYC).", "r²SCAN single point, 22 runs (spin-polarised): from 13 s (36 atoms, 24 k-points, light settings) to 73 s (36 atoms, 72 k-points) on 16 vCPUs (AMD EPYC), summing to 12 min.", "r²SCAN relaxation (36 atoms, 72 k-points, spin-polarised, 6 steps): 83 s on 16 vCPUs (Intel Xeon).", "r²SCAN single point with band energies, 2 runs (72 atoms, 36 k-points, spin-polarised): 2.5 min (bands at 54 k-points) and 2.9 min (bands at 29 k-points) on 16 vCPUs (AMD EPYC).", "Together these used 5.1 vCPU-hours."]}}